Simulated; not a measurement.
{"formula": "SrSiO3", "space_group": "P2_1/c", "property": "point defect", "of": {"defect": "interstitial H"}, "method": {"name": "HSE06 supercell at one k-point, with the atoms held where r²SCAN left them after a search in PBEsol, and corrected for its size", "program": "VASP 6.6.1, with our DFT code for the band gap and the permittivities, and pydefect 0.10.1 for the correction", "known_error": "Hydrogen's levels were 0.09 eV from measured ones on average in eight semiconductors, though in wide gaps it came out deep where a shallow state is also seen."}, "notes": ["Charges from +1 to −1 were calculated, in a supercell of 80 atoms whose images lie 9.6 Å apart. There, at one mean-value k-point, away from Γ, VASP relaxed eleven defect structures with PBEsol, and then, with r²SCAN, the best at each charge that the defect held. A relaxation stops, often at its first step in the second functional, once it is predicted to gain under 4 meV more in the first or 8 meV in the second, and that gain is counted. One that runs out of steps may have up to 50 meV left. The size correction (after Kumagai and Oba) uses a static permittivity of 7.5 to 10.2 by axis.", "Only its likeliest places were calculated, so a lower one may have been missed. Only the nearest neighbours are listed, so longer bonds may be left out.", "The remaining notes are on the crystal's structure and ground state.", "The measured crystal that matches it was made under high pressure, and may be only metastable at normal pressure.", "A real form can lie above another if it is made at high pressure or temperature. DFT can also misrank two forms, as r²SCAN puts rutile above anatase, and hcp Co above bcc.", "The gap in r²SCAN is typically 20 to 30% too narrow, by our tests."], "caution": "Some of these results are doubtful; see the notes after them.", "values": {"host_band_gap_eV": 6.51, "stable_charges": [1, -1], "transition_levels": [{"charges": "+1/-1", "above_valence_band_eV": 4.42, "below_conduction_band_eV": 2.09}]}, "structure": {"cell": {"a": 7.476, "b": 6.079, "c": 13.487, "beta": 117}, "sites": [["Sr", "4e", 0.2151, 0.0994, 0.1256], ["Sr", "4e", 0.2565, 0.5907, 0.3404], ["Si", "4e", 0.1586, 0.0881, 0.4081], ["Si", "4e", 0.4505, 0.6498, 0.1183], ["O", "4e", 0.0122, 0.6163, 0.8529], ["O", "4e", 0.0564, 0.176, 0.8997], ["O", "4e", 0.3072, 0.0898, 0.3441], ["O", "4e", 0.318, 0.0596, 0.5422], ["O", "4e", 0.3979, 0.629, 0.5471], ["O", "4e", 0.4333, 0.6737, 0.2312]], "relaxed_in": "r²SCAN", "starting_structure": "a measured one from the Crystallography Open Database"}, "ground_state": {"method": "r²SCAN", "program": "our DFT code", "energy_above_hull_meV_per_atom": 26, "magnetic_order": "none"}, "notes_on_the_results": {"notes": ["VASP then ran HSE06 on three of the defect's structures and on the perfect cell, with the atoms held. Those are the states that were stable in r²SCAN or might become so, and the hybrid hasn't tested any other charge. The valence-band top is the perfect cell's highest level, moved by r²SCAN's step from its k-point to the true top, and the gap of 6.5 eV is HSE06's by our DFT code.", "As the Fermi level rises through the gap, the defect's charge goes from +1 to −1. (+1/−1) lies 4.42 eV above the valence-band top and 2.09 eV below the conduction-band bottom. It takes more than one electron at once (negative U), and there the charge 0 lies 1.37 eV higher.", "Counting from the valence-band top, the study from r²SCAN's energies, in the same gap, has (+1/−1) at 4.35 eV.", "At a charge of +1, it has 2 O at 1.19 to 1.23 Å. At a charge of −1, it has 1 Si at 1.57 Å.", "HSE06 often makes so wide a gap too narrow, by a few tenths of an eV or, in the widest, by over 2 eV, so levels may lie further from one edge or both than is given, and one just inside the true gap may be missed.", "The remaining notes are on the crystal's structure and ground state.", "The crystal lies 26 meV per atom above another structure of this formula, a measured one (COD 2006166) in space group C2/c."]}, "run_times": {"this_property": ["Our DFT code, r²SCAN single point (40 atoms, 18 k-points): 12 s on 4 vCPUs (AMD EPYC 9R45).", "Our DFT code, HSE06 single point with band energies (40 atoms, 12 k-points, bands at 1 k-point): 93 s on 16 vCPUs (Intel Xeon).", "Our DFT code, r²SCAN single point with band energies (40 atoms, 36 k-points, bands at 4 k-points): 27 s on 4 vCPUs (Intel Xeon 6975P-C).", "Our DFT code, r²SCAN DFPT Γ-point phonons, permittivity and Born charges with their ground state (40 atoms, 18 k-points, further k-points of its own for the field's response): 2.2 min on 16 vCPUs (AMD EPYC).", "pydefect, finite-size charge corrections, 13 runs: 2 to 3 s each on 4 vCPUs, summing to 36 s.", "Its runs, timed or not, include those on the perfect crystal, and the semilocal search for the defect's structures."]}}